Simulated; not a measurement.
{"formula": "C12H10O2", "space_group": "P2_1/c", "property": "band gap", "method": {"name": "HSE06, without phonons or spin–orbit coupling, but for the values that name the coupling", "program": "dft", "known_error": ""}, "structure": {"cell": {"a": 9.013, "b": 5.828, "c": 9.207, "beta": 106.09}, "sites": [["C", "4e", 0.0209, 0.1882, 0.4136], ["C", "4e", 0.1286, 0.6191, 0.0881], ["C", "4e", 0.1491, 0.0714, 0.5009], ["C", "4e", 0.2596, 0.7367, 0.1774], ["C", "4e", 0.3204, 0.186, 0.9183], ["C", "4e", 0.3736, 0.6674, 0.7534], ["H", "4e", 0.0333, 0.1655, 0.8456], ["H", "4e", 0.2691, 0.2257, 0.7989], ["H", "4e", 0.2731, 0.0263, 0.9484], ["H", "4e", 0.4449, 0.1704, 0.9401], ["H", "4e", 0.4756, 0.584, 0.8194], ["O", "4e", 0.2967, 0.1292, 0.5109]], "relaxed_in": "r²SCAN+rVV10", "starting_structure": "a measured one from the Crystallography Open Database"}, "values": {"band_gap_eV": 3.27, "gap_type": "direct", "valence_top_at": "Γ", "conduction_bottom_at": "Γ", "least_direct_gap_eV": 3.27, "band_gap_with_spin_orbit_eV": 3.27}, "ground_state": {"method": "r²SCAN+rVV10", "program": "dft", "energy_above_hull_meV_per_atom": 387, "band_gap_eV": 2.54, "magnetic_order": "none"}, "notes_on_the_results": {"notes": ["Spin–orbit coupling doesn't change the gap in r²SCAN on this structure, and so is taken not to change HSE06's.", "The remaining notes are on the crystal's structure and ground state.", "Its volume ends 6% smaller than in the measured structure from which it began. The calculation leaves out thermal and zero-point expansion."]}, "run_times": {"this_property": ["HSE06 single point with band energies (48 atoms, 24 k-points, bands at 5 k-points): 57 s on 16 vCPUs (Intel Xeon).", "r²SCAN single point, 2 runs (48 atoms): 4 s (24 k-points) and 14 s (80 k-points) on 16 vCPUs (Intel Xeon).", "r²SCAN single point with band energies, 2 runs (48 atoms, 24 k-points): 9 s (bands at 5 k-points) and 20 s (bands at 61 k-points) on 16 vCPUs (Intel Xeon).", "r²SCAN+SOC single point with band energies (48 atoms, 24 k-points, with a search for the band edges over many further k-points): 18 s on 16 vCPUs (Intel Xeon).", "Together these used 33 vCPU-minutes.", "Of these, the runs added for a study of the band edges with spin–orbit coupling (methods run: r²SCAN, r²SCAN+SOC) used 17 vCPU-minutes.", "A calculation may also rest on runs that weren't added for it."]}}